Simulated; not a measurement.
{"property": "capture of carriers at a defect's level", "host": "bulk 2H-WSe₂", "formula": "WSe2", "space_group": "P6_3/mmc", "defect": "a vacancy of W", "symbol": "v_W", "level": "(-1/-2)", "series": ["Capture at the levels of v_W in bulk 2H-WSe₂", "Capture at the (-1/-2) level of v_W in bulk 2H-WSe₂, alone and with a neighbouring defect", "Capture at the (-1/-2) level of defects on a site of W in bulk 2H-WSe₂", "Capture at the (-1/-2) level of a vacancy on a cation's site, in several hosts"], "method": "Every value is calculated by DFT, and not measured, in our plane-wave PAW DFT code. Each is under its method's name: the screened hybrid HSE06; DD-r²SCAN, which is r²SCAN with a share of 1/ε∞ = 0.084 of unscreened exact exchange; the middle-range hybrid HISS; or plain r²SCAN, whose gap is too narrow. The cell has 120 sites, on the measured lattice (Schutte et al., Journal of Solid State Chemistry, 1987, doi:10.1016/0022-4596(87)90057-0), with one mean-value k-point and smooth cutoffs centred on 330 eV (HSE06, DD-r²SCAN, HISS and r²SCAN). The defect's runs and the band edges take large frozen cores for Se. Each charge's start came from a search of many sites, shapes and spins in r²SCAN and HSE06, on an earlier build. HSE06 relaxed those starts. To find two states that a downhill path joins, one charge's structure is then given the other charge and relaxed. Each method relaxed both states at those spins, and followed each along the line through the minima, with closed shells kept unpolarised. Lower electronic states were searched for at both minima's structures, and not at the other points. The points take a looser SCF tolerance than the default, which moved a test's energy by under 0.2 meV. Where the carrier leaves its orbital on the defect, the difference of the two curves is extended as a straight line. Levels have Kumagai and Oba's correction (Phys. Rev. B 89, 195205), and count from that method's own band edges. The ions beyond the cell are added, as a second vibration that a point charge displaces, to the relaxation energies, Huang–Rhys factors, light, barriers and cross-sections. Cross-sections follow Alkauskas, Yan and Van de Walle (Phys. Rev. B 90, 075202), on each method's anharmonic curves. All take HSE06's electron–phonon coupling with the bands within 26 meV of the edge, uncorrected for the cell's charge, and a point charge's Sommerfeld factor at HSE06's harmonic mean mass. That analysis is by our own code. There is no spin–orbit coupling, dispersion term, vibrational entropy or narrowing of the gap by vibrations.", "lab_check": {"result": "This kind missed most of the marks that were set before it was compared with measurements. Only its levels passed. The figures are HSE06's, mostly for Si, Ge and GaN, and no gate oxide or silicon nitride was checked.", "levels": "Passed in HSE06 and DD-r²SCAN, and missed in the other two. 55 of 57 were found, and missed by 0.13 eV on average (10% of the gap), and by up to 0.67. DD-r²SCAN's missed by 0.13, HISS's by 0.18 and r²SCAN's by 0.28. Differences within a host missed by 0.14 eV, which is 90% of their mean size, though those over 0.2 eV had the right sign in 93% of pairs. The only three in oxides (Ga₂O₃ and ZnO) were all about 0.4 eV too shallow (34 to 71% of their depth). HSE06's gaps of GaN and AlN are 8% too narrow, and the other hybrids' 5 to 16% too wide. Oxides' gaps may be further off.", "relaxation_energies": "Missed. 20 were too large by 0.17 eV on average (53% of the measured mean), as an offset and not a factor, and the other hybrids' were larger still. In GaN about 0.07 eV of that comes from how the measured ones are defined. Changes within a host were good to 28%, and those over 0.1 eV had the right sign in 96% of pairs. Ten phonon energies were 37% too low, largely as they leave out the ions beyond the cell.", "light": "Missed. All 16 energies were too low, by 0.45 eV on average (17%; DD-r²SCAN's missed by 12% and HISS's by 11%) and by up to 1.3 in ZnO, though changes over 0.2 eV within a host all had the right sign. Ten widths in GaN were within 11% on average, but their order was unreliable.", "cross_sections": "Missed badly. 30 of 44 got a value. The 16 that release under three times their relaxation energy were off by a median factor of 10, and by up to 10⁵. The other 14 were off by a median factor of about 6,000, and by up to 10¹⁰ or more, nearly all too low, as were all 7 at attractive centres.", "barriers": "Missed. The cross-sections' own had a value for only 11, which missed by 0.02 eV on average, or as much as their size. Of the 16 classical barriers on the curves, 8 were under 0.1 eV, and the rest were 0.12 to 2.3 eV. So a high barrier or a small cross-section here doesn't show that the real capture is slow."}, "known_error": "A random sample, of 69 levels of 25 defects, was repeated in HSE06 in a cell about twice as large, at one k-point. In gaps over 2 eV the levels moved by 0.3% of the gap on average, the relaxation energies by 1.5% of their mean and the barriers by 5% of theirs. In narrower gaps those were 1.3%, 7% and 27%, the last mostly in a few cases. Cross-sections typically moved under twofold, but at worst by over 10⁵ (in Ge). By the later, fuller set of those repeats, about one in nine distances between the minima, and one in seven Huang–Rhys factors, moved by 10% or more. Searching 26 crossings in all coordinates changed their barriers by about 20% of their mean, and lowered 5 by over 0.1 eV. In a small cell, VASP's HSE06 repeated 172 sums of the two relaxation energies to 0.3% of their mean in the wider gaps, and to 0.5% in the narrower. In one more it ended in another electronic state, and was 55% higher. A barrier that rests on an extended curve is rough. Searching 61 defects again, with three times the random moves, found a lower state at 7 of their 183 stable charges (4%).", "definitions": "Q is the mass-weighted distance along the straight line from the higher charge's minimum (x = 0) to the lower's (x = 1). A charge's relaxation energy is its energy at the other's structure above its own minimum. Its phonon energy is from the cell's curvature along Q about that minimum, and its Huang–Rhys factor counts the phonons in its relaxation. A barrier on the curves is the least classical energy at which the two states meet, with the carrier at its band's edge. Tunnelling or a crossing off the line can make a real activation energy far lower, and a repulsive centre's field adds to it. Marcus's is (released − λ)²/4λ, for the mean relaxation energy λ, where the two are within twofold. A capture is inverted if it releases more than the final charge's relaxation energy. Light's energies are vertical ones, between the level and that band's edge. They're given where they lie in the gap and both charges keep the carrier on the defect, and don't show that it glows. A width is at half height, for a Gaussian. It takes one vibration along the line for all those in the cell, and so is narrower than they would give wherever soft and stiff ones both take part. A cross-section is for direct capture by many phonons alone, into one final structure, and is the coefficient over √(3kT/m), with the density-of-states mass. It leaves out capture through excited or hydrogen-like states, other vibrations, Auger capture and light, so a real one can be far larger. The carrier is taken to be in its band, though many oxides trap holes by themselves. A host's atom between the sites, with an empty site beside it, has sometimes just swung aside by about 1 Å, with its bonds whole. A small v is a vacancy.", "notes_with_values_in_HSE06_unless_they_name_another_method": ["Some of these results are doubtful; see the notes after them."], "band_gap_eV": {"HSE06": 1.44, "DD-r²SCAN": 1.45, "HISS": 1.54, "r²SCAN": 1.08}, "distance_between_the_minima_u½Å": {"HSE06": 3.27, "DD-r²SCAN": 3.84, "HISS": 2.86, "r²SCAN": 3.46}, "longest_move_of_an_atom_Å": {"HSE06": 0.18, "DD-r²SCAN": 0.18, "HISS": 0.17, "r²SCAN": 0.16}, "states": [{"charge": -1, "net_spin_μB": 3, "structure_in_HSE06": "A 6-fold site of W is empty.", "relaxation_energy_eV": {"HSE06": 0.14, "DD-r²SCAN": 0.12, "HISS": 0.15, "r²SCAN": 0.1}, "phonon_energy_meV": {"HSE06": 11, "DD-r²SCAN": 10, "HISS": 13, "r²SCAN": 10}, "Huang_Rhys_factor": {"HSE06": 12.0, "DD-r²SCAN": 12.0, "HISS": 12.0, "r²SCAN": 9.8}}, {"charge": -2, "net_spin_μB": 2, "structure_in_HSE06": "A 6-fold site of W is empty.", "relaxation_energy_eV": {"HSE06": 0.15, "DD-r²SCAN": 0.14, "HISS": 0.19, "r²SCAN": 0.12}, "phonon_energy_meV": {"HSE06": 11, "DD-r²SCAN": 10, "HISS": 14, "r²SCAN": 10}, "Huang_Rhys_factor": {"HSE06": 14.0, "DD-r²SCAN": 13.0, "HISS": 14.0, "r²SCAN": 12.0}}], "agreement_between_methods": {"the_level_lies": {"in the gap's upper half": "HSE06, DD-r²SCAN, HISS and r²SCAN"}, "the_lower_barrier_on_the_curves_is": {"the electron's": "HSE06 and HISS"}, "the_electron's_capture_is": {"inverted": "HSE06, DD-r²SCAN, HISS and r²SCAN"}, "the_hole's_capture_is": {"inverted": "HSE06, DD-r²SCAN, HISS and r²SCAN"}, "range_of_λ_among_the_hybrids_as_percent_of_its_mean": 28}, "atoms_in_HSE06": {"orbital_that_takes_the_carrier": "By Löwdin's projections at x = 0.5 and one k-point, which can make like atoms differ, it has 30% on Se1 (mostly p), 30% on Se2 (mostly p), 7% on Se5 (mostly p) and 6% on Se3 (mostly p), and 5% on the half of the atoms that is furthest from the defect.", "bonds_and_near_distances_that_change_most_Å_from_-1_to_-2": ["Se1–Se5 4.522 → 4.716", "Se1–Se4 4.511 → 4.689", "Se1–Se6 3.216 → 3.386", "Se1–Se2 3.10 → 3.27", "Se2–W1 2.515 → 2.486", "Se2–W2 2.515 → 2.487", "Se1–W2 2.514 → 2.487", "Se1–W1 2.515 → 2.494", "W4–Se6 2.499 → 2.484", "W3–Se3 2.499 → 2.485"], "shortest_distances_between_a_vacancy's_neighbours_Å": ["Se–Se 3.10 → 3.27 (3.33 in the perfect crystal)", "Se–Se 3.25 → 3.25 (3.33 in the perfect crystal)", "Se–Se 3.25 → 3.25 (3.33 in the perfect crystal)", "Se–Se 3.21 → 3.35 (3.28 in the perfect crystal)", "Se–Se 3.21 → 3.36 (3.28 in the perfect crystal)", "Se–Se 3.22 → 3.36 (3.28 in the perfect crystal)"], "columns": "atom | place at x = 0, in Å from the defect's middle | move to x = 1, in Å | moments at x = 0 and 1, in μB | Bader charges likewise", "nearest_atoms": ["Se1 | 0.00 -1.79 1.55 | 0.00 -0.15 0.09 | 0.42 0.06 | -0.44 -0.58", "Se2 | 0.00 -1.79 -1.55 | 0.00 -0.14 -0.07 | 0.42 0.06 | -0.44 -0.58", "Se3 | -1.70 0.94 1.62 | 0.02 0.02 -0.01 | 0.10 0.03 | -0.54 -0.56", "Se4 | 1.71 0.93 -1.62 | -0.01 0.04 0.01 | 0.09 0.02 | -0.55 -0.56", "Se5 | -1.71 0.94 -1.63 | 0.00 0.04 -0.02 | 0.10 0.03 | -0.54 -0.57", "Se6 | 1.72 0.93 1.63 | 0.00 0.05 0.00 | 0.09 0.02 | -0.55 -0.57", "W1 | -1.66 -2.87 0.00 | 0.05 -0.04 0.00 | 0.30 0.26 | 1.22 1.25", "W2 | 1.66 -2.87 0.00 | -0.05 -0.03 0.01 | 0.30 0.23 | 1.22 1.25", "W3 | -3.37 0.02 0.00 | 0.03 0.03 0.00 | 0.36 0.34 | 1.22 1.23", "W4 | 3.37 0.01 0.00 | -0.02 0.05 0.00 | 0.35 0.33 | 1.22 1.24"]}, "curves_in_HSE06": {"columns": "x | Q in u½Å | the cell's energy in eV above its own minimum, of v_W(-1) | of v_W(-2). Brackets mark a point that the curve leaves out, as one charge's electrons are changing their state there or before it, and a dash one that wasn't obtained.", "points": ["-3.56 | -11.66 | 2.478 | –", "-2.68 | -8.77 | 1.414 | –", "-1.83 | -6.00 | 0.625 | –", "-0.96 | -3.15 | 0.160 | (0.239)", "0.00 | 0.00 | 0.000 | 0.148", "0.25 | 0.82 | 0.010 | 0.082", "0.50 | 1.64 | 0.037 | 0.036", "0.75 | 2.46 | 0.081 | 0.009", "1.00 | 3.27 | 0.137 | 0.000", "1.98 | 6.48 | (0.340) | 0.155", "2.91 | 9.54 | – | 0.597", "3.94 | 12.91 | – | 1.379", "5.11 | 16.75 | – | 2.515"]}, "host_crystal": {"primitive_cell_Å": ["3.2820 0.0000 0.0000", "-1.6410 2.8423 0.0000", "0.0000 0.0000 12.9600"], "supercell_matrix": [[0, -4, 0], [1, 0, 1], [-5, -3, 0]], "nearest_image_Å": 13.1, "means_over_directions_in_r²SCAN": {"optical_permittivity": 11.97, "static_permittivity": 12.1, "mean_longitudinal_optical_phonon_meV": 32}, "masses_of_one_band_and_valley_in_HSE06": {"electron": {"density_of_states": 0.44, "harmonic_mean": 0.44}, "hole": {"density_of_states": 0.75, "harmonic_mean": 0.74}}}, "notes_on_the_results": {"notes_with_values_in_HSE06_unless_they_name_another_method": ["In the search for starts v_W(-1) had another spin within 0.1 eV, so its spin is undecided.", "In r²SCAN the search's lowest v_W(-1) had a net spin of 1 μB, but that method's values here are at HSE06's spin.", "At the other charge's structure v_W(-1) has a lower electronic state than the one whose values are given: by 0.08 eV in HSE06 (net spin 1 μB), 0.07 eV in DD-r²SCAN (net spin 1 μB), 0.07 eV in HISS (net spin 1 μB) and 0.07 eV in r²SCAN (net spin 1 μB).", "In the search for starts v_W(-2) had another spin within 0.1 eV, so its spin is undecided.", "In DD-r²SCAN the level stops moving along the line before it reaches the valence band. An excited state, which an extended curve may follow, or other motions could still take it there, so this doesn't show that holes are captured slowly.", "In DD-r²SCAN the carrier moves to other atoms on the way to the valence band, and the curves follow it. Its first orbital might still reach the band.", "In r²SCAN the range of the hole's barrier includes an extension from a point at which two orbitals seem to mix, which tends to be too high.", "In r²SCAN the carrier changes its orbital on the defect between the minima. The curves keep to one orbital, so barriers beyond that change are less sure."]}, "run_times": ["HSE06 relaxation and search for lower electronic states in our DFT code, 3 runs (119 atoms): 27 to 60 s each on one H100.", "HSE06 in our DFT code: both charges' relaxations, the points of both curves, and the searches for lower electronic states (119 atoms): 194 s on one H100.", "HSE06 relaxation of the perfect supercell, and band edges in the primitive cell, in our DFT code (120 atoms): 12 s on one H100.", "HSE06 electron–phonon couplings with the band edges in our DFT code (119 atoms): 144 s on one H100.", "DD-r²SCAN in our DFT code: both charges' relaxations, the points of both curves, and the searches for lower electronic states (119 atoms): 243 s on one H100.", "DD-r²SCAN relaxation of the perfect supercell, and band edges in the primitive cell, in our DFT code (120 atoms): 13 s on one H100.", "HISS in our DFT code: both charges' relaxations, the points of both curves, and the searches for lower electronic states (119 atoms): 242 s on one H100.", "HISS relaxation of the perfect supercell, and band edges in the primitive cell, in our DFT code (120 atoms): 25 s on one H100.", "r²SCAN in our DFT code: both charges' relaxations, the points of both curves, and the searches for lower electronic states (119 atoms): 721 s on 32 vCPUs (Intel Xeon).", "r²SCAN relaxation of the perfect supercell, and band edges in the primitive cell, in our DFT code (120 atoms): 15 s on 32 vCPUs (AMD EPYC 9755)."]}